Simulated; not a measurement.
{"formula": "Sr3CdIrO6", "space_group": "R-3c", "property": "magnetic ordering temperature, exchange couplings and magnons", "method": {"name": "r²SCAN fit to collinear orders' energies, with a classical Monte Carlo", "program": "The DFT code and UppASD 6.0.2", "known_error": "On insulators in our tests, it came within a quarter of the measured ordering temperature for 8 of 17, and was mostly too high."}, "notes": ["Those differ slightly, which adds to the error of any difference between the runs, and can by itself fail a check.", "These values belong to the calculated collinear order, which may well not be the real one, and another order would have others.", "The couplings are from the energies of collinear orders, with the relaxed crystal held. 10 runs were made, in cells of up to 44 atoms, of which 2 are left out, for moments that changed their sizes or directions. The k-meshes have 64 to 128 points. The order's distortion, which is averaged out of the structure, is left out of these runs too. It lowers the calculated order, so the model can understate that order's stability and its ordering temperature.", "The Curie–Weiss temperature is much rougher than an ordering temperature, and can have the wrong sign where couplings compete.", "With the same couplings, quantum spins S would have mean-field and Curie–Weiss temperatures (S + 1)/S times as large as these classical ones.", "The values leave out spin–orbit coupling.", "The remaining notes are on the crystal's structure and ground state.", "The ground state's two gaps alone don't show whether spin–orbit coupling has inverted the bands.", "The magnetic orders were compared without spin–orbit coupling, which is strong on Ir, and can change which is lowest.", "r²SCAN can choose the wrong magnetic order, or give one to a crystal that really has none."], "caution": "Some of these results are doubtful; see the notes after them.", "values": {"curie_temperature_K": null}, "structure": {"cell": {"a": 9.629, "c": 11.688}, "sites": [["Sr", "18e", 0.3625, 0, 0.25], ["Cd", "6a", 0, 0, 0.25], ["Ir", "6b", 0, 0, 0], ["O", "36f", 0.0215, 0.1776, 0.3946]], "relaxed_in": "r²SCAN", "starting_structure": "a calculated one from the Materials Project"}, "ground_state": {"method": "r²SCAN", "program": "dft", "energy_above_hull_meV_per_atom": 0, "magnetic_order": "ferromagnetic", "kind_of_order_is_decided_in_this_method": false}, "notes_on_the_results": {"notes": ["The fit is too poor for any of the figures below to be given as a value. Such a misfit comes from couplings of more than two spins, from orbitals that are filled differently in different orders, or from longer couplings than could be fitted.", "They are fitted to E = −Σ J e·e over pairs of unit vectors, so a positive J favours parallel spins. There are 3 couplings, out to 6.8 Å, which take in those of longer bonds. Of the couplings, 1 is too small to tell from none, and taken as none. The fit misses the energies by 3.7 meV per spin, where those energies span 32 meV per spin. The spins are Ir 1.0 μB, by the orders' net moments. In this method it is a metal, whose couplings can reach much further than these cells show, so the fit is rougher than an insulator's.", "The chief couplings in meV, each with the first atom's number of such neighbours: Ir–Ir −3.85 (6 at 5.89 Å), +6.75 (6 at 6.79 Å).", "All of one atom's couplings add up to: Ir +17.4 meV.", "Cooled in UppASD, the model ends in another collinear order, 23 meV per spin below this order. That gain is 72.6% of the cooled state's energy. In that state the Ir–Ir pairs at 5.89 Å that are parallel in this order have a mean cosine of −1.00.", "In a classical Monte Carlo (UppASD) the cooled state orders at 198 K, against 246 K in mean field. That state isn't the collinear order that was calculated. Moments this small change their size as they turn, which the model leaves out, so the temperatures may be wrong by a factor of two or more. The Curie–Weiss temperature is +67 K.", "The remaining notes are on the crystal's structure and ground state.", "The magnetic order is undecided, since the lowest states are too close to rank with confidence.", "A distortion to a lower symmetry strains the crystal by up to 0.9% and shifts atoms by up to 0.04 Å, which is averaged out in the structure that is given.", "Without a U, the gap in r²SCAN of a compound with moments on an open d shell can be several times too narrow."]}, "run_times": {"this_property": ["r²SCAN single point, 2 runs (spin-polarised): 40 s (22 atoms, 128 k-points) and 96 s (44 atoms, 4×4×4 k-mesh) on 16 vCPUs (AMD EPYC).", "r²SCAN single point, 8 runs (spin-polarised): from 16 s (22 atoms, 128 k-points) to 76 s (44 atoms, 72 k-points) on 16 vCPUs (AMD EPYC), summing to 6.4 min.", "UppASD, classical Heisenberg Monte Carlo temperature scan with the model's ground state (2 spins and 12 couplings per cell, supercells of some thousands of spins): 25 s on 16 vCPUs (AMD EPYC).", "Together these used 2.4 vCPU-hours."]}}